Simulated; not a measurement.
{"formula": "Re6CoPd", "space_group": "P-6m2", "property": "Bader charges", "method": {"name": "r²SCAN, with Bader's analysis of the density", "program": "our DFT code", "known_error": "In our tests on over 100 crystals, our DFT code's and VASP's mean charges of an element differed by 0.01 e in the median, and by about 0.3 e at most, in perchlorates, where our DFT code's match a calculation with all the electrons."}, "notes": ["A Bader charge is not an oxidation state: in a salt it's usually smaller, and in an alloy it also counts how the atoms share the space.", "Our own script averages the atoms' charges, and gives any maximum of the density on a bond between two like atoms of a non-metal or metalloid to those atoms.", "Electrons between the atoms, as in an electride, count as an atom's unless the density has a maximum there.", "The values leave out spin–orbit coupling.", "The remaining notes are on the crystal's structure and ground state.", "r²SCAN puts the magnetic metals Cr, Fe and Co too low in energy beside many of their compounds, so one that has been made can seem unstable, most of all where that element is among its competing phases."], "caution": "The crystal's structure or ground state is in some doubt; see the notes after the results.", "values": {"mean_charges_e": {"Re": 0.11, "Co": -0.11, "Pd": -0.57}, "mean_basin_volumes_Å3": {"Re": 14.6, "Co": 11.0, "Pd": 14.0}}, "structure": {"cell": {"a": 5.45, "c": 4.367}, "sites": [["Re", "3j", 0.505, 0.495, 0], ["Re", "3k", 0.8316, 0.1684, 0.5], ["Co", "1a", 0, 0, 0], ["Pd", "1d", "1/3", "2/3", 0.5]], "relaxed_in": "r²SCAN", "starting_structure": "a calculated one from the Open Quantum Materials Database"}, "ground_state": {"method": "r²SCAN", "program": "our DFT code", "energy_above_hull_meV_per_atom": 18, "magnetic_order": "ferromagnetic", "kind_of_order_is_decided_in_this_method": false}, "notes_on_the_results": {"notes": ["The remaining notes are on the crystal's structure and ground state.", "The magnetic order is undecided, since the lowest states are too close to rank with confidence. DFT often gives a metal weak moments that the real one lacks, so this one's may not be real."]}, "run_times": {"this_property": ["Our DFT code, r²SCAN single point with Bader charges (8 atoms, 891 k-points, spin-polarised): 3.7 min on 4 vCPUs (Intel Xeon)."]}}